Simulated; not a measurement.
{"formula": "Sr5CaBr12", "space_group": "C2/m", "property": "relaxed structure and formation energy", "method": {"name": "r²SCAN+rVV10", "program": "dft", "known_error": "On layered crystals in our tests, it missed measured formation enthalpies by 0.08 eV per atom and volumes by 1.9% on average. Its competing phases and elements may have used any of our builds. Put on one zero, their energies agreed within 0.13 meV per atom in nine of ten, but about one magnetic run in fifty ended in another state."}, "notes": ["A learned potential took the relaxation's first steps, and DFT finished it. No distortion of lower symmetry was looked for, except any that an order of spins or orbitals brings, so the crystal may be unstable against one.", "The hull is built from a list of measured and predicted phases of these elements, in the same method. Most of those were relaxed by a learned potential and then loosely by DFT, which in a few left the potential's cell as it was.", "A label such as Sr1 counts that element's sites, in the structure's order.", "The formation energy is relative to fcc Sr (ferromagnetic in r²SCAN+rVV10, unlike the real metal; the moments lower that metal by about 8 meV per Sr atom), fcc Ca and solid Br₂.", "Our list of phases has no other structure of this formula, so none was compared.", "The gap of a halide in r²SCAN+rVV10 is typically 25 to 35% too narrow, by our tests."], "caution": "Some of these results are doubtful; see the notes after them.", "values": {"formation_energy_eV_per_atom": -2.35, "energy_above_hull_meV_per_atom": 53, "cohesive_energy_eV_per_atom": 4.0, "band_gap_eV": 4.93, "density_g_per_cm3": 3.72, "volume_Å3_per_atom": 35.61, "magnetic_order": "none", "dimensions_of_bonding": 2, "is_polar": false, "nearest_neighbours_Å": {"Ca–Br": 2.92, "Sr–Br": 3.03}, "neighbours": {"Sr1, Sr2 and Sr3": "6 Br at 3.03 to 3.06 Å [SrBr₆ octahedron, angles 80 to 98°]", "Ca": "6 Br at 2.92 Å [CaBr₆ octahedron, angles 84 to 96°]", "Br1 and Br3": "1 Ca at 2.92 Å and 2 Sr at 3.06 Å", "Br2 and Br4": "3 Sr at 3.03 to 3.05 Å"}, "lowest_mixture_of_other_formulas": [{"formula": "SrBr2", "space_group": "P4/n", "share_of_atoms": 0.833, "formation_energy_eV_per_atom": -2.424, "structure_is_from": "the Materials Project"}, {"formula": "CaBr2", "space_group": "R-3m", "share_of_atoms": 0.167, "formation_energy_eV_per_atom": -2.298, "structure_is_from": "Alexandria"}], "energy_above_that_mixture_meV_per_atom": 53}, "structure": {"cell": {"a": 7.813, "b": 13.532, "c": 12.4, "beta": 102.13}, "sites": [["Sr", "2a", 0, 0, 0], ["Sr", "4g", 0, 0.3332, 0], ["Sr", "4h", 0, 0.1667, 0.5], ["Ca", "2d", 0, 0.5, 0.5], ["Br", "4i", 0.2221, 0, 0.6249], ["Br", "4i", 0.3759, 0, 0.1283], ["Br", "8j", 0.2014, 0.3402, 0.6248], ["Br", "8j", 0.1229, 0.1668, 0.8692]], "relaxed_in": "r²SCAN+rVV10", "before_relaxation": {"source": "a calculated one from the Alexandria database", "space_group": "C2/m", "cell": {"a": 7.881, "b": 13.702, "c": 13.831, "beta": 90.09}, "sites": [["Sr", "2a", 0, 0, 0], ["Sr", "4g", 0, 0.3334, 0], ["Sr", "4h", 0, 0.1666, 0.5], ["Ca", "2d", 0, 0.5, 0.5], ["Br", "4i", 0.1802, 0, 0.6108], ["Br", "4i", 0.3339, 0, 0.1151], ["Br", "8j", 0.1597, 0.3401, 0.6108], ["Br", "8j", 0.1657, 0.1668, 0.8847]]}}, "notes_on_the_results": {"notes": ["Through their 6 Br, Sr1 and Sr2 each share edges with 6 Sr. Through its 6 Br, Sr3 shares edges with 3 Sr and 3 Ca. Through its 6 Br, Ca shares edges with 6 Sr.", "The strongest bonds, judged by their lengths, form layers, and the shortest contact between those is Br–Br at 3.90 Å.", "The CaBr₂ in the mixture lies 7 meV per atom below a measured form, which is in space group Pnnm (COD 4031227).", "No moments survive from a start with parallel spins.", "Whether the band gap is direct is left open, since the calculated cell is nearly 3 copies of a smaller one, whose bands it folds together."]}, "run_times": {"relaxation_and_ground_state": ["The learned potential PET-MAD, first guess at the structure, which DFT may not use (18 atoms): 11 s on 4 vCPUs (AMD EPYC).", "r²SCAN+rVV10 single point (18 atoms, 18 k-points, spin-polarised): 10 s on 16 vCPUs (Intel Xeon).", "r²SCAN+rVV10 relaxation, 3 runs (18 atoms): from 6 s (18 k-points, 2 steps) to 21 s (18 k-points, 8 steps) on 16 vCPUs, summing to 34 s.", "r²SCAN+rVV10 single point with band energies (18 atoms, 18 k-points, bands at 62 k-points): 28 s on 16 vCPUs (Intel Xeon).", "r²SCAN+rVV10 single point with band energies (18 atoms, 18 k-points, bands at 5 k-points): 7 s on 4 vCPUs (AMD EPYC).", "Together these used 20 vCPU-minutes."]}}